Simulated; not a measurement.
{"formula": "Ba2AgSb", "space_group": "Fm-3m", "property": "self-trapping of a carrier as a small polaron", "of": {"carrier": "electron"}, "method": {"name": "r²SCAN+rVV10 supercell at one k-point, searched from several distortions in PBEsol, with the carrier's self-interaction avoided by taking its energy from an orbital of the distorted, neutral cell and its forces from a run with a twentieth of it", "program": "VASP 6.6.1, with our DFT code for the permittivities", "known_error": "In 34 cases in oxides and halides, of which only three were free holes, it agreed with measurement on whether a carrier traps itself."}, "notes": ["A starting distortion around a single atom was calculated for Ba and Ag, and for no other element.", "The values leave out spin–orbit coupling."], "caution": "The crystal's structure or ground state is in some doubt; see the notes after the results.", "structure": {"cell": {"a": 8.259}, "sites": [["Ba", "8c", 0.25, 0.25, 0.25], ["Ag", "4a", 0, 0, 0], ["Sb", "4b", 0.5, 0.5, 0.5]], "relaxed_in": "r²SCAN+rVV10", "starting_structure": "a calculated one from the Alexandria database"}, "values": {"trapping_energy_eV": 0.0}, "ground_state": {"method": "r²SCAN+rVV10", "program": "our DFT code", "energy_above_hull_meV_per_atom": 48, "magnetic_order": "none"}, "notes_on_the_results": {"notes": ["The supercell has 48 atoms, and its images lie 11.7 Å apart. In that cell, at one mean-value k-point, away from Γ, VASP relaxed two starting distortions with PBEsol, in which none bound the electron, and then the likeliest of them with r²SCAN+rVV10. In r²SCAN+rVV10, at that k-point, the undistorted cell's lowest empty orbital is 64% on Ba, 23% on Ag and 13% on Sb, counting only what lies within spheres about the atoms, which would miss much of it if it is s-like.", "No self-trapped electron was found. From the likeliest starting structure it spread too far to count as localised in both functionals, even when the forces that it exerts on the atoms were artificially increased. So the trapping energy is given as 0. A large polaron, wider than the cell, isn't ruled out.", "The remaining notes are on the crystal's structure and ground state.", "In r²SCAN+rVV10, a gap as narrow as this crystal's is often half the real one, or less."]}, "run_times": {"this_property": ["Our DFT code, r²SCAN single point, 2 runs (4 atoms): 5 s (4×4×4 k-mesh) and 6 s (7×7×7 k-mesh) on 4 vCPUs (AMD EPYC).", "Our DFT code, r²SCAN single point with band energies, 4 runs (4 atoms, 6×6×6 k-mesh): from 5 s (bands at 7 k-points) to 8 s (bands at 49 k-points) on 4 vCPUs (AMD EPYC), summing to 26 s.", "Our DFT code, r²SCAN DFPT Γ-point phonons, permittivity and Born charges with their ground state (4 atoms, 6×6×6 k-mesh, 9×9×9 k-mesh for the density and further k-points of its own for the field's response): 98 s on 4 vCPUs (Intel Xeon)."]}}